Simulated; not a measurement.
{"series": "XPS lines: the O vacancy in a stack of SiO₂ on strained Si₀.₅Ge₀.₅(001), by its depth at interface 2, strained Si₀.₅Ge₀.₅(001) under SiO₂", "what_changes": "its depth. The atom with the hole differs too, as each member says", "about": "These values are gathered from the members' own records, and the series may have further members that aren't given here. A pair of members is compared in the methods that have both. The methods disagree on it if two put it in opposite orders, each by more than any stated margin, and it's otherwise too close to tell if one is within that margin. Signs are counted likewise. A percentage is null where the mean size is within the margin. Agreement between methods doesn't show that they're right.", "quantities": [{"quantity": "the change that the defect makes in an atom's O 1s binding energy, in eV, with the defect in charge 0", "methods_and_checks": ["XPS binding energies by ΔSCF in VASP 6.6.1, with plane waves to 420 eV and PAW potentials, in the screened hybrid HSE06, the meta-GGA r²SCAN and the GGA PBEsol, each self-consistent. A binding energy is the total energy with one core electron taken from one atom, less the ground state's, with the atoms held. The valence electrons relax about the hole. The hole is spherical and has no spin, and the other core electrons are frozen, so there are no multiplets, spin–orbit splittings, satellites or widths. The structures were relaxed beforehand in our DFT code's HSE06. The runs have the one k-point (¼, ¼, ¼). The electron leaves the cell, and the hole's periodic images are removed by this study's own solution of Komsa and Pasquarello's model, with the layers' calculated optical permittivities. That leaves a lone hole at its nearest interface, with the thick layer on each side going on for ever, and with any layer of under 8.5 Å between them as it is. No layer has free carriers. The defect has the lowest form that a search found near its site, from starts that were built by rule or proposed by learned potentials. It's named as it was built, and its bonds show what it became. Only a few of the added and near atoms have a hole. Most near ones were picked for a bond to an added atom or for the largest change of their potential in our DFT code, so they aren't typical. Each charge has the spin that a search for lower electronic states found in our DFT code, and keeps it with the hole. Of the charges that stayed at the defect, those given are up to three that HSE06 has lowest as the Fermi level crosses the gap of Si₀.₅Ge₀.₅, with the one at its top, and the neutral one of a bare O vacancy. None under −4 was tried, and those over +4 only for some impurities and added protons. The defect's own images are removed by that model too, with static permittivities, and its cell is lined up with the clean stack at the far atoms. Each binding energy is calculated as a difference from the same line in a gas, and put on an absolute scale by the measured O 1s at 539.9 eV in H₂O (as given in Huang, J. Chem. Theory Comput., 20, 7990, 2024). A shift uses no measured value. The valence edge of Si₀.₅Ge₀.₅ is its bulk's, at the layer's middle in the clean stack, in each functional's own bands, and a crystal's includes spin–orbit coupling. Its distance from this cell's last filled level is our DFT code's, with r²SCAN's for PBEsol. A measurement from the Fermi level is higher by that level's height over the edge. Against measurements, this study's HSE06 values (r²SCAN's at metals) were off on average by 0.32 eV (28.4%) in 55 shifts of atoms at interfaces or defects (with the right sign in 50 of the 51 of 0.3 eV or more), 0.33 eV (12.1%) in 16 shifts between layers (with the right sign in 16 of the 16 of 0.3 eV or more) and 0.42 eV (42% of a typical shift of 1 eV) in 38 lines counted from another element's or from a metal's Fermi level. Our marks are 25% with nine right signs in ten for each of the first two groups, and 0.5 eV for the third. By those, the first misses. Without GeO₂'s values, whose miss led us to change Ge's PAW file, the first group was 0.29 eV (26.6%) off, and the first misses. 49 more measured values have no calculated one. A measured peak's assignment to a bonding is itself often inferred, and some were measured on another shell, as Ga's and Ge's 3d. Of the shifts in the first two groups, O's 12 were 0.50 eV (32.1%) off. As a test of the frozen core, HSE06's shifts between gas molecules were set against all-electron ΔSCF in PySCF: O 1s was, on average over 15 shifts, 0.02 eV (1%) off. Each value is one atom's, in one small model, and atoms of one bonding differ by a few tenths of an eV in a glass. The core is frozen but for the hole."], "members": [{"member": "a vacancy of O (built at O182), 5.6 Å into the amorphous SiO₂ from interface 2: O181, 4.0 Å from the defect's centre, with bonds to two Si", "HSE06": 0.05, "r²SCAN": 0.05, "PBEsol": 0.04}, {"member": "a vacancy of O (built at O150), 4.5 Å into the amorphous SiO₂ from interface 2: O149, 2.4 Å from the defect's centre, with bonds to two Si", "HSE06": -0.11, "r²SCAN": -0.11, "PBEsol": -0.11}, {"member": "a vacancy of O (built at O165), 3.0 Å into the amorphous SiO₂ from interface 2: O189, 2.6 Å from the defect's centre, with bonds to two Si", "HSE06": -0.29, "r²SCAN": -0.29, "PBEsol": -0.29}, {"member": "a vacancy of O (built at O189), 2.2 Å into the amorphous SiO₂ from interface 2: O165, 2.6 Å from the defect's centre, with bonds to two Si", "HSE06": -0.31, "r²SCAN": -0.32, "PBEsol": -0.32}, {"member": "a vacancy of O (built at O160), 0.7 Å into the amorphous SiO₂ from interface 2: O146, 2.5 Å from the defect's centre, with bonds to two Si", "HSE06": -0.4, "r²SCAN": -0.41, "PBEsol": -0.42}, {"member": "a vacancy of O (built at O205), 0.2 Å into the Si₀.₅Ge₀.₅ from interface 2: O151, 3.1 Å from the defect's centre, with bonds to two Si", "HSE06": 0.05, "r²SCAN": 0.03, "PBEsol": 0.02}], "agreement": {"margin": 0.1, "all methods": {"on_each_member's_sign": {"agree": 4, "disagree": 0, "too_close_to_tell": 2}, "on_each_pair's_order": {"agree": 12, "disagree": 0, "too_close_to_tell": 3}}, "r²SCAN against HSE06": {"on_each_member's_sign": {"agree": 4, "disagree": 0, "too_close_to_tell": 2}, "on_each_pair's_order": {"agree": 12, "disagree": 0, "too_close_to_tell": 3}, "mean_difference": -0.00667, "mean_absolute_difference_as_percent_of_the_mean_size": 3.3, "mean_absolute_difference_in_changes_between_members_as_percent_of_their_mean_size": 4.0}, "PBEsol against HSE06": {"on_each_member's_sign": {"agree": 4, "disagree": 0, "too_close_to_tell": 2}, "on_each_pair's_order": {"agree": 12, "disagree": 0, "too_close_to_tell": 3}, "mean_difference": -0.0117, "mean_absolute_difference_as_percent_of_the_mean_size": 5.8, "mean_absolute_difference_in_changes_between_members_as_percent_of_their_mean_size": 6.0}}}, {"quantity": "the change that the defect makes in an atom's Si 2p binding energy, in eV, with the defect in charge 0", "methods_and_checks": ["XPS binding energies by ΔSCF in VASP 6.6.1, with plane waves to 420 eV and PAW potentials, in the screened hybrid HSE06, the meta-GGA r²SCAN and the GGA PBEsol, each self-consistent. A binding energy is the total energy with one core electron taken from one atom, less the ground state's, with the atoms held. The valence electrons relax about the hole. The hole is spherical and has no spin, and the other core electrons are frozen, so there are no multiplets, spin–orbit splittings, satellites or widths. The structures were relaxed beforehand in our DFT code's HSE06. The runs have the one k-point (¼, ¼, ¼). The electron leaves the cell, and the hole's periodic images are removed by this study's own solution of Komsa and Pasquarello's model, with the layers' calculated optical permittivities. That leaves a lone hole at its nearest interface, with the thick layer on each side going on for ever, and with any layer of under 8.5 Å between them as it is. No layer has free carriers. The defect has the lowest form that a search found near its site, from starts that were built by rule or proposed by learned potentials. It's named as it was built, and its bonds show what it became. Only a few of the added and near atoms have a hole. Most near ones were picked for a bond to an added atom or for the largest change of their potential in our DFT code, so they aren't typical. Each charge has the spin that a search for lower electronic states found in our DFT code, and keeps it with the hole. Of the charges that stayed at the defect, those given are up to three that HSE06 has lowest as the Fermi level crosses the gap of Si₀.₅Ge₀.₅, with the one at its top, and the neutral one of a bare O vacancy. None under −4 was tried, and those over +4 only for some impurities and added protons. The defect's own images are removed by that model too, with static permittivities, and its cell is lined up with the clean stack at the far atoms. Each binding energy is calculated as a difference from the same line in a gas, and put on an absolute scale by the measured Si 2p at 107.3 eV in SiH₄ (as given in Ozaki, arXiv:1607.05544, 2016). A shift uses no measured value. The valence edge of Si₀.₅Ge₀.₅ is its bulk's, at the layer's middle in the clean stack, in each functional's own bands, and a crystal's includes spin–orbit coupling. Its distance from this cell's last filled level is our DFT code's, with r²SCAN's for PBEsol. A measurement from the Fermi level is higher by that level's height over the edge. Against measurements, this study's HSE06 values (r²SCAN's at metals) were off on average by 0.32 eV (28.4%) in 55 shifts of atoms at interfaces or defects (with the right sign in 50 of the 51 of 0.3 eV or more), 0.33 eV (12.1%) in 16 shifts between layers (with the right sign in 16 of the 16 of 0.3 eV or more) and 0.42 eV (42% of a typical shift of 1 eV) in 38 lines counted from another element's or from a metal's Fermi level. Our marks are 25% with nine right signs in ten for each of the first two groups, and 0.5 eV for the third. By those, the first misses. Without GeO₂'s values, whose miss led us to change Ge's PAW file, the first group was 0.29 eV (26.6%) off, and the first misses. 49 more measured values have no calculated one. A measured peak's assignment to a bonding is itself often inferred, and some were measured on another shell, as Ga's and Ge's 3d. Of the shifts in the first two groups, Si's 36 were 0.20 eV (10.8%) off. As a test of the frozen core, HSE06's shifts between gas molecules were set against all-electron ΔSCF in PySCF: Si 2p was, on average over 5 shifts, 0.26 eV (12%) too large. Each value is one atom's, in one small model, and atoms of one bonding differ by a few tenths of an eV in a glass. The core is frozen but for the hole."], "members": [{"member": "a vacancy of O (built at O182), 5.6 Å into the amorphous SiO₂ from interface 2: Si132, 1.4 Å from the defect's centre, with bonds to three O and one Si", "HSE06": -0.58, "r²SCAN": -0.63, "PBEsol": -0.53}, {"member": "a vacancy of O (built at O182), 5.6 Å into the amorphous SiO₂ from interface 2: Si141, 1.3 Å from the defect's centre, with bonds to three O and one Si", "HSE06": -0.56, "r²SCAN": -0.62, "PBEsol": -0.52}, {"member": "a vacancy of O (built at O150), 4.5 Å into the amorphous SiO₂ from interface 2: Si136, 1.3 Å from the defect's centre, with bonds to three O and one Si", "HSE06": -0.56, "r²SCAN": -0.59, "PBEsol": -0.5}, {"member": "a vacancy of O (built at O150), 4.5 Å into the amorphous SiO₂ from interface 2: Si141, 1.3 Å from the defect's centre, with bonds to three O and one Si", "HSE06": -0.59, "r²SCAN": -0.67, "PBEsol": -0.54}, {"member": "a vacancy of O (built at O165), 3.0 Å into the amorphous SiO₂ from interface 2: Si116, 1.3 Å from the defect's centre, with bonds to three O and one Si", "HSE06": -0.68, "r²SCAN": -0.71, "PBEsol": -0.61}, {"member": "a vacancy of O (built at O165), 3.0 Å into the amorphous SiO₂ from interface 2: Si136, 1.4 Å from the defect's centre, with bonds to three O and one Si", "HSE06": -0.67, "r²SCAN": -0.69}, {"member": "a vacancy of O (built at O189), 2.2 Å into the amorphous SiO₂ from interface 2: Si129, 1.3 Å from the defect's centre, with bonds to three O and one Si", "HSE06": -0.54, "r²SCAN": -0.6, "PBEsol": -0.52}, {"member": "a vacancy of O (built at O189), 2.2 Å into the amorphous SiO₂ from interface 2: Si136, 1.4 Å from the defect's centre, with bonds to three O and one Si", "HSE06": -0.76, "r²SCAN": -0.85, "PBEsol": -0.8}, {"member": "a vacancy of O (built at O160), 0.7 Å into the amorphous SiO₂ from interface 2: Si139, 1.3 Å from the defect's centre, with bonds to three O and one Si", "HSE06": -0.96, "r²SCAN": -1.02, "PBEsol": -0.95}, {"member": "a vacancy of O (built at O160), 0.7 Å into the amorphous SiO₂ from interface 2: Si3, 1.4 Å from the defect's centre, with bonds to two Si, one Ge and one O", "HSE06": -0.45, "r²SCAN": -0.51, "PBEsol": -0.43}, {"member": "a vacancy of O (built at O205), 0.2 Å into the Si₀.₅Ge₀.₅ from interface 2: Si3, 1.4 Å from the defect's centre, with bonds to one Ge, one O and one Si", "HSE06": -0.66, "r²SCAN": -0.73, "PBEsol": -0.65}, {"member": "a vacancy of O (built at O205), 0.2 Å into the Si₀.₅Ge₀.₅ from interface 2: Si4, 1.4 Å from the defect's centre, with bonds to one Ge, one O and one Si", "HSE06": -0.66, "r²SCAN": -0.72, "PBEsol": -0.64}], "agreement": {"margin": 0.1, "all methods": {"on_each_member's_sign": {"agree": 12, "disagree": 0}, "on_each_pair's_order": {"agree": 25, "disagree": 0, "too_close_to_tell": 41}}, "r²SCAN against HSE06": {"on_each_member's_sign": {"agree": 12, "disagree": 0}, "on_each_pair's_order": {"agree": 28, "disagree": 0, "too_close_to_tell": 38}, "mean_difference": -0.0558, "mean_absolute_difference_as_percent_of_the_mean_size": 8.7, "mean_absolute_difference_in_changes_between_members_as_percent_of_their_mean_size": 16.7}, "PBEsol against HSE06": {"on_each_member's_sign": {"agree": 11, "disagree": 0}, "on_each_pair's_order": {"agree": 23, "disagree": 0, "too_close_to_tell": 32}, "mean_difference": 0.0282, "mean_absolute_difference_as_percent_of_the_mean_size": 5.6, "mean_absolute_difference_in_changes_between_members_as_percent_of_their_mean_size": 23.3}}}]}